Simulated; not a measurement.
{"formula": "CdTcO4Cl", "space_group": "C2/m", "property": "Bader charges", "method": {"name": "r²SCAN, with Bader's analysis of the density", "program": "our DFT code", "known_error": "In our tests on over 100 crystals, our DFT code's and VASP's mean charges of an element differed by 0.01 e in the median, and by about 0.3 e at most, in perchlorates, where our DFT code's match a calculation with all the electrons."}, "notes": ["A Bader charge is not an oxidation state: in a salt it's usually smaller, and in an alloy it also counts how the atoms share the space.", "Our own script averages the atoms' charges, and gives any maximum of the density on a bond between two like atoms of a non-metal or metalloid to those atoms.", "The remaining notes are on the crystal's structure and ground state.", "The gap in r²SCAN is typically 20 to 30% too narrow, by our tests."], "values": {"mean_charges_e": {"Cd": 1.38, "Tc": 2.64, "O": -0.86, "Cl": -0.6}, "mean_basin_volumes_Å3": {"Cd": 15.3, "Tc": 11.5, "O": 17.9, "Cl": 33.8}}, "structure": {"cell": {"a": 9.101, "b": 7.322, "c": 9.795, "beta": 119.74}, "sites": [["Cd", "4i", 0.1589, 0, 0.2004], ["Tc", "4i", 0.353, 0, 0.6558], ["O", "4i", 0.2035, 0, 0.4597], ["O", "4i", 0.4499, 0, 0.3264], ["O", "8j", 0.1725, 0.3101, 0.2567], ["Cl", "4i", 0.1597, 0, 0.9422]], "relaxed_in": "r²SCAN", "starting_structure": "a calculated one from the Alexandria database"}, "ground_state": {"method": "r²SCAN", "program": "our DFT code", "energy_above_hull_meV_per_atom": 10, "magnetic_order": "none"}, "notes_on_the_results": {"notes": ["The basins leave out 7% of the cell, where the density is under 0.001 electrons per bohr³."]}, "run_times": {"this_property": ["Our DFT code, r²SCAN single point with Bader charges (14 atoms, 144 k-points): 42 s on 4 vCPUs (Intel Xeon)."]}}